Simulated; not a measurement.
{"material": "amorphous Al₈₈Zr₁₂ oxide", "family": "optical oxide films and glasses", "design": {"base": "Al", "second": "Zr", "second_percent": 12, "third": null, "third_percent": 0, "fourth": null, "fourth_percent": 0}, "nominal_atomic_percent": {"Al": 34.38, "O": 60.94, "Zr": 4.69}, "method": "One cell of this glass, which learned potentials quenched from the melt and DFT then relaxed. One cell's values scatter about the glass's. Springs kept the hot anions from pairing. So fast a quench leaves more disorder than a real glass has, and the composition may really crystallise or unmix. VASP then calculated the cells in r²SCAN+rVV10 at one k-point, without spin. A cell counts as relaxed if no force is over 0.15 eV/Å. A learned potential proposes how the ions follow a strain or a field, and directions in which it slides are pinned. That can leave one cell's modulus a fifth too high. The moduli are Voigt's averages, an upper bound. Neighbours are counted within 1.32 times the cation's usual distance to its three nearest anions, and their means are over the cations. The mean bond length averages each kind of bond's median. The formation energy is from the elements' crystals and molecules, whose runs had their own cutoff and k-meshes, with no correction. The electrons' responses are plain r²SCAN's. The spectrum is of independent electrons on a finer mesh, with the empty bands raised by HSE06's shift. Tauc's line is fitted where α is 30,000 to 200,000 per cm, and no gap is given where it ends well below the cells' lowest transitions. The index is at 633 nm, from ε∞ in a finite field, with that spectrum's dispersion.", "check_against_measurements": {"summary": "Against measurements on dense films and bulk glasses of oxides and oxynitrides, this method's mean error, and its root-mean-square error in a change, were: density 1% low and 5% (45 cases); Young's modulus 18% low and 21% (29 cases); index 1% high and 3% (34 cases); dielectric constant κ 3% low and 37% (76 cases); Tauc gap 13% low and 23% (31 cases, and 1 with no value). Over amorphous materials of all sorts, they were 1% high and 2% for 50 bond lengths, and 1% high and 13% for 53 coordination numbers. No formation energy or thermal conductivity was compared.", "properties": {"density": {"bar": "met", "least_change_taken_as_resolved": "12%"}, "Young's modulus": {"bar": "missed, with an error in a change of 21% (23% among films), against a bar of 11% and 64% for predicting no change", "least_change_taken_as_resolved": "26%"}, "refractive index": {"bar": "missed, with an error in a change of 4.1% among films, against a bar of 3.5% and 19% for predicting no change", "least_change_taken_as_resolved": "7%"}, "dielectric constant κ": {"bar": "missed, with an error in a change of 37% (45% among films), against a bar of 15% and 90% for predicting no change", "least_change_taken_as_resolved": "57%"}, "Tauc gap": {"bar": "missed, with an error in a change of 23%, against a bar of 9% and 39% for predicting no change", "least_change_taken_as_resolved": "26%"}, "mean bond length": {"bar": "missed, with an error in a change of 2.7% among films, against a bar of 2% and 22% for predicting no change", "least_change_taken_as_resolved": "4%"}, "mean coordination number": {"bar": "missed, with an error in a change of 13% (15% among films), against a bar of 10% and 69% for predicting no change", "least_change_taken_as_resolved": "17%"}}}, "atoms_in_the_cell": {"Al": 34, "O": 59, "Zr": 4}, "density_g_per_cm3": 3.436, "youngs_modulus_gpa": 172.551, "mean_coordination": 4.816, "mean_bond_length_angstrom": 1.852, "formation_energy_ev_per_atom": -3.297, "static_dielectric_constant": 9.759, "refractive_index": 1.73, "tauc_gap_ev": 5.923, "bulk_modulus_gpa": 149.742, "shear_modulus_gpa": 65.963, "electronic_dielectric_constant": 2.941, "hse06_gap_between_levels_at_gamma_ev": 5.55, "failures": [], "structure_from_the_learned_potential": {"cubic_cell_side_angstrom": 10.248, "positions_angstrom": {"Al": [[3.308, 9.143, 6.304], [7.471, 6.641, 10.043], [0.245, 8.351, 6.555], [9.86, 5.616, 1.803], [0.892, 3.234, 1.978], [1.834, 6.819, 4.964], [5.781, 2.444, 8.327], [1.362, 8.185, 2.179], [7.371, 9.194, 1.476], [1.465, 0.041, 4.312], [0.065, 8.069, 10.004], [3.838, 1.58, 5.672], [10.182, 1.85, 5.645], [1.972, 3.5, 4.713], [5.279, 0.804, 0.722], [8.412, 0.054, 3.714], [9.2, 7.51, 3.998], [5.506, 9.649, 3.944], [8.85, 4.262, 4.237], [9.373, 1.326, 0.818], [0.717, 0.395, 8.501], [2.89, 7.061, 8.849], [4.134, 2.749, 2.3], [7.463, 7.892, 6.74], [2.176, 0.381, 1.009], [4.916, 6.871, 4.788], [2.669, 5.253, 2.454], [4.633, 4.857, 10.21], [7.855, 10.002, 9.0], [0.893, 5.655, 7.894], [3.87, 4.421, 7.301], [7.101, 0.918, 6.446], [3.628, 0.037, 8.803], [7.017, 5.169, 7.189]], "O": [[3.385, 7.454, 5.501], [3.407, 0.547, 7.102], [6.518, 7.634, 0.983], [5.834, 2.521, 1.318], [7.437, 9.511, 7.33], [7.126, 3.763, 8.203], [3.946, 9.44, 0.28], [0.81, 6.67, 6.427], [0.146, 3.485, 4.942], [2.687, 5.554, 7.845], [6.957, 0.209, 4.728], [5.584, 2.074, 6.463], [4.644, 2.397, 4.003], [2.036, 9.785, 2.759], [2.794, 7.05, 2.174], [9.44, 0.638, 9.438], [1.553, 9.278, 5.796], [3.363, 8.545, 8.042], [2.097, 5.286, 4.209], [7.757, 4.746, 5.648], [6.812, 10.188, 0.106], [0.354, 1.644, 7.346], [9.15, 5.864, 3.503], [8.602, 5.521, 0.61], [3.616, 1.359, 1.417], [7.277, 1.378, 8.259], [4.06, 6.547, 10.036], [4.507, 3.76, 8.801], [2.356, 3.223, 2.97], [10.018, 4.391, 8.054], [6.321, 5.156, 0.191], [8.195, 8.627, 3.103], [1.119, 6.838, 9.209], [9.49, 3.696, 2.431], [3.953, 4.406, 1.518], [5.338, 5.073, 6.594], [6.182, 7.551, 5.714], [8.456, 2.027, 6.112], [8.622, 2.763, 0.123], [5.045, 7.998, 3.443], [4.899, 1.191, 9.225], [0.733, 7.783, 3.902], [10.242, 7.294, 1.465], [2.122, 0.725, 9.431], [3.235, 3.399, 6.034], [7.445, 6.647, 8.092], [5.761, 9.951, 2.213], [9.943, 0.464, 4.469], [0.781, 1.639, 1.301], [4.158, 10.108, 4.958], [8.954, 8.016, 5.721], [8.52, 8.34, 9.896], [1.171, 9.156, 0.607], [8.44, 0.536, 2.028], [0.227, 8.984, 8.152], [4.876, 5.314, 3.984], [1.93, 1.608, 4.987], [1.217, 4.889, 1.434], [7.277, 3.695, 3.426]], "Zr": [[7.42, 3.819, 1.346], [5.826, 3.845, 4.839], [4.574, 7.965, 1.436], [8.933, 2.744, 8.258]]}}, "structure_relaxed_by_dft": {"cubic_cell_side_angstrom": 10.247, "positions_angstrom": {"Al": [[3.305, 9.144, 6.305], [7.474, 6.641, 10.039], [0.246, 8.355, 6.554], [9.861, 5.616, 1.806], [0.896, 3.23, 1.986], [1.837, 6.821, 4.964], [5.784, 2.447, 8.331], [1.369, 8.182, 2.181], [7.373, 9.194, 1.477], [1.467, 0.041, 4.313], [0.069, 8.064, 10.009], [3.831, 1.585, 5.67], [10.184, 1.845, 5.639], [1.966, 3.503, 4.716], [5.279, 0.8, 0.717], [8.405, 0.059, 3.717], [9.204, 7.512, 3.994], [5.49, 9.674, 3.933], [8.845, 4.256, 4.237], [9.362, 1.337, 0.821], [0.718, 0.393, 8.503], [2.886, 7.06, 8.851], [4.137, 2.744, 2.298], [7.468, 7.892, 6.739], [2.168, 0.389, 1.011], [4.918, 6.878, 4.78], [2.673, 5.252, 2.464], [4.631, 4.856, 10.215], [7.861, 9.998, 9.0], [0.89, 5.655, 7.888], [3.864, 4.416, 7.304], [7.096, 0.918, 6.443], [3.633, 0.039, 8.8], [7.02, 5.167, 7.187]], "O": [[3.388, 7.458, 5.494], [3.408, 0.548, 7.101], [6.523, 7.634, 0.979], [5.828, 2.521, 1.308], [7.427, 9.51, 7.332], [7.124, 3.762, 8.199], [3.971, 9.436, 0.264], [0.812, 6.677, 6.426], [0.141, 3.485, 4.942], [2.685, 5.555, 7.84], [6.945, 0.199, 4.732], [5.58, 2.072, 6.463], [4.647, 2.392, 4.002], [2.03, 9.789, 2.755], [2.801, 7.049, 2.183], [9.442, 0.64, 9.443], [1.553, 9.277, 5.795], [3.363, 8.541, 8.038], [2.096, 5.285, 4.214], [7.756, 4.744, 5.645], [6.818, 10.188, 0.106], [0.346, 1.632, 7.343], [9.159, 5.86, 3.505], [8.601, 5.519, 0.613], [3.613, 1.351, 1.421], [7.283, 1.379, 8.256], [4.056, 6.546, 10.039], [4.506, 3.761, 8.806], [2.36, 3.221, 2.975], [10.001, 4.398, 8.048], [6.317, 5.164, 0.189], [8.191, 8.627, 3.103], [1.115, 6.836, 9.207], [9.486, 3.683, 2.428], [3.953, 4.405, 1.523], [5.341, 5.045, 6.599], [6.184, 7.514, 5.733], [8.453, 2.02, 6.095], [8.61, 2.766, 0.116], [5.055, 8.012, 3.442], [4.902, 1.195, 9.221], [0.738, 7.782, 3.9], [10.243, 7.296, 1.471], [2.123, 0.728, 9.432], [3.228, 3.398, 6.034], [7.448, 6.646, 8.095], [5.761, 9.962, 2.21], [9.944, 0.463, 4.461], [0.776, 1.644, 1.295], [4.14, 10.11, 4.948], [8.955, 8.02, 5.718], [8.527, 8.336, 9.896], [1.191, 9.145, 0.6], [8.439, 0.538, 2.031], [0.217, 8.987, 8.154], [4.878, 5.32, 3.977], [1.921, 1.612, 4.99], [1.216, 4.888, 1.449], [7.272, 3.696, 3.426]], "Zr": [[7.422, 3.829, 1.344], [5.824, 3.847, 4.845], [4.579, 7.962, 1.433], [8.931, 2.737, 8.252]]}}, "run_times": ["melt and quench on the learned potential PET-MAD-S 1.6 (with VASP's single points, to correct its pressure), 6 runs (97 to 100 atoms): 5,887 to 7,781 s each on 4 vCPUs (AMD EPYC).", "r²SCAN+rVV10 relaxation in VASP, 6 runs (97 to 100 atoms): 169 to 332 s each on 16 vCPUs (AMD EPYC, Intel Xeon).", "r²SCAN response to a field in VASP, 4 runs (97 to 100 atoms): 637 to 1,024 s each on 16 vCPUs (AMD EPYC, Intel Xeon).", "r²SCAN+rVV10 force constants in VASP, 4 runs (97 to 100 atoms): 427 to 830 s each on 16 vCPUs (AMD EPYC).", "r²SCAN+rVV10 elastic constants in VASP, 6 runs (97 to 100 atoms): 725 to 1,047 s each on 16 vCPUs (AMD EPYC, Intel Xeon).", "HSE06 levels in VASP, 4 runs (97 to 100 atoms): 125 to 184 s each on 16 vCPUs (AMD EPYC, Intel Xeon).", "r²SCAN optical spectrum in VASP, 4 runs (97 to 100 atoms): 295 to 479 s each on 16 vCPUs (AMD EPYC, Intel Xeon)."]}